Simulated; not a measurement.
{"material": "amorphous La₈₈Al₁₂ oxide", "nominal_atomic_percent": {"Al": 4.8, "La": 35.2, "O": 60.0}, "how_its_cells_were_made": "The learned potential PET-MAD-S 1.6 cooled 6 melts of about 100 atoms (starting temperature 3600 to 3900 K) at 80 to 86 K/ps, with its pressure corrected to DFT's, to 45% of their starting temperature, and then to 300 K in a few ps. VASP, in r²SCAN+rVV10 without spin, then relaxed each glass's atoms and volume at 0 K. Springs kept the hot anions from pairing. So fast a quench leaves more disorder than a real glass has, and the composition may really crystallise or unmix.", "cells": 6, "density": {"method": "The volume that VASP's r²SCAN+rVV10 gave after the learned potential's quench.", "known_error": "It was 4% from the measured density (root mean square) in 45 oxide glasses and dense films.", "g_per_cm3": 6.0}, "thermal_conductivity": {"method": "Calculated by the harmonic theory of Allen and Feldman, in r²SCAN+rVV10 without spin, by our plane-wave PAW DFT code. That relaxed each cell's atoms again at its volume, to 0.003 eV/Å, and found its force constants by perturbation theory, at 500 eV and Γ. They were interpolated to 4×4×4 wavevectors, with the long-ranged forces of the Born charges. A mode's diffusivity sums its couplings to the others by the heat flux, and we gave that sum's delta function a Gaussian's standard deviation of 0.81 to 0.83 meV, which is four spacings of the lower half of the modes. The modes have Bose–Einstein statistics, and the structure is frozen at every temperature. Anharmonicity, the long free paths of sound waves, any electrons' heat and a film's interfaces are left out.", "known_error": "It usually reads low, and it failed its check on films. For about 55 bulk oxide glasses at room temperature, it gave a median 0.8 of the measured value, and 0.65 to 1.1 for eight in ten. About a quarter of those were measured as diffusivities, which we multiplied by our own heat capacities. For 19 oxide and nitride films the median was 0.8 too, but that range was 0.5 to 1.6, and it predicted the changes between one laboratory's films no better than assuming none. In–Zn and In–Ga–Zn oxides read 0.45 to 0.75, and no oxide of Hf or Zr could be checked. Other temperatures are nearly unchecked, and the cold values can be much lower still, as Si₃N₄'s was at 100 K.", "numerical_tests": "In tests on three to fourteen oxide cells each, other k-points, a higher cutoff or HSE06 moved the value at 300 K by under 2%. Twice the atoms moved Al₂O₃'s by 2%, and SiO₂'s by −1 ± 8%. VASP's force constants, with our own sum, agreed within 3% in two cells.", "cautions": ["Some of these results are doubtful; see the notes after them."], "at_300_k_w_per_m_k": 0.718, "its_standard_error_over_the_cells": 0.01, "by_cell_at_300_k_w_per_m_k": {"1": 0.687, "2": 0.739, "3": 0.717, "4": 0.706, "5": 0.706, "6": 0.751}, "thermal_diffusivity_at_300_k_mm2_per_s": 0.342, "by_temperature_w_per_m_k": {"100 K": 0.431, "150 K": 0.558, "200 K": 0.637, "250 K": 0.686, "300 K": 0.718, "400 K": 0.755, "500 K": 0.774, "600 K": 0.785}, "notes_on_the_results": {"cautions": ["In cells 3, 5 and 6, some interpolated modes away from Γ are imaginary, and are left out."]}}, "minimum_thermal_conductivity": {"method": "Cahill and Pohl's formula, for comparison, with the speeds of sound from Voigt's averages of VASP's r²SCAN+rVV10 elastic constants. For those a learned potential proposed how the ions follow a strain.", "known_error": "For about 75 oxides and nitrides, the value at 300 K was a median 1.0 times the measured one, and 0.7 to 1.6 for eight in ten. Such cells' Young's moduli average about a fifth under the measured ones, so the speeds are probably a tenth low.", "longitudinal_and_transverse_speeds_km_per_s": [4.57, 2.3], "at_300_k_w_per_m_k": 0.73, "at_high_temperature_w_per_m_k": 0.79}, "thermodynamics": {"method": "Our harmonic sums over the same r²SCAN+rVV10 modes of our DFT code, at constant volume.", "known_error": "They weren't checked against measurements. They leave out anharmonicity, expansion, the glass transition and the configurational entropy.", "heat_capacity_j_per_g_k": {"100 K": 0.179, "150 K": 0.25, "200 K": 0.297, "250 K": 0.328, "300 K": 0.35, "400 K": 0.375, "500 K": 0.389, "600 K": 0.397}, "vibrational_entropy_at_300_k_j_per_k_and_mole_of_atoms": 25.7, "zero_point_energy_mev_per_atom": 52.0}, "vibrations": {"method": "Our sums over the same harmonic r²SCAN+rVV10 modes and Allen–Feldman diffusivities of our DFT code, with the cells pooled. A participation ratio is 1 where all atoms share a mode's energy equally.", "known_error": "They weren't checked against measurements. In four cells of various glasses, VASP's wavenumbers agreed within about 5 cm⁻¹ (root mean square). So small a cell describes the lowest band poorly, and overstates a localised mode's participation ratio.", "columns": ["per cent of the modes", "their mean diffusivity in mm²/s", "per cent of the conductivity at 300 K", "their mean participation ratio at Γ", "per cent of the infrared intensity at Γ, by the Born charges of every cell"], "by_wavenumber_per_cm": {"0 to 50": [3.3, 0.749, 8.5, 0.21, 0.4], "50 to 100": [12.0, 0.488, 20.2, 0.28, 1.7], "100 to 150": [13.0, 0.41, 18.0, 0.32, 4.8], "150 to 200": [11.4, 0.304, 11.4, 0.39, 12.0], "200 to 250": [10.4, 0.251, 8.3, 0.39, 23.9], "250 to 300": [11.2, 0.294, 9.9, 0.36, 21.5], "300 to 350": [9.9, 0.308, 8.7, 0.34, 12.2], "350 to 400": [7.1, 0.278, 5.3, 0.34, 6.5], "400 to 450": [4.1, 0.21, 2.2, 0.32, 2.7], "450 to 500": [4.9, 0.312, 3.5, 0.35, 2.3], "500 to 550": [5.0, 0.271, 2.9, 0.27, 1.9], "550 to 600": [1.6, 0.138, 0.4, 0.11, 0.8], "600 to 650": [0.5, 0.066, 0.1, 0.04, 0.6], "650 to 700": [1.9, 0.05, 0.1, 0.05, 2.5], "700 to 750": [1.9, 0.098, 0.3, 0.06, 3.1], "750 to 800": [1.2, 0.077, 0.1, 0.05, 1.9], "800 to 850": [0.5, 0.03, 0.0, 0.03, 1.0], "850 to 900": [0.2, 0.029, 0.0, 0.02, 0.2]}}, "dielectric_response": {"method": "Perturbation theory in r²SCAN+rVV10 by our DFT code, on a shifted 2×2×2 mesh, with the ions' part from the harmonic modes at Γ. One soft mode can dominate that part in a cell, so these are medians over every cell.", "known_error": "These weren't themselves checked against measurements. In 356 oxide cells both constants were a median 2% above those of a method in VASP, whose static constant erred by about 25% against measured oxides. That one was 1.6 to 1.8 times too high for five of nine films with much La or Zr, and only 0.4 to 0.6 of the four highest measured constants, those of Nb₂O₅, SrTa₂O₆, LaLuO₃ and a bismuth borate.", "electronic_dielectric_constant": 4.17, "static_dielectric_constant": 27.2, "mean_born_charges_e": {"Al": 2.58, "La": 4.03, "O": -2.57}}, "run_times": ["r²SCAN+rVV10 relaxation, perturbation theory with a field and Allen–Feldman sums in our DFT code, 6 runs (100 atoms): 550 to 834 s each on 16 vCPUs (AMD EPYC)."]}